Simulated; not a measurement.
{"formula": "Ca3MgCu", "space_group": "P2_1/m", "property": "electric field gradients and quadrupole couplings", "method": {"name": "r²SCAN", "program": "dft", "known_error": "In our tests on 74 crystals, 83 quadrupole couplings of various elements lay typically 10% from the measured ones, and within 25% four times in five, though small ones can be far off."}, "notes": ["The gradients are for atoms at rest. Vzz is the tensor's principal value of largest size. A coupling is the size of eQVzz/h, for the isotope's tabulated quadrupole moment Q (Stone, IAEA, INDC(NDS)-0833, 2021). A site's number counts its element's sites in the structure's order."], "caution": "Some of these results are doubtful; see the notes after them.", "values": {"sites": {"Ca1": {"Vzz_1e21_V_per_m2": 1.49, "asymmetry": 0.5, "isotope": "43Ca", "quadrupole_coupling_size_MHz": 1.47, "highest_NQR_line_MHz": 0.307}, "Ca2": {"Vzz_1e21_V_per_m2": 0.94, "asymmetry": 0.78, "isotope": "43Ca", "quadrupole_coupling_size_MHz": 0.927, "highest_NQR_line_MHz": 0.186}, "Ca3": {"Vzz_1e21_V_per_m2": -1.24, "asymmetry": 0.8, "isotope": "43Ca", "quadrupole_coupling_size_MHz": 1.22, "highest_NQR_line_MHz": 0.244}, "Mg": {"Vzz_1e21_V_per_m2": 0.47, "asymmetry": 0.95, "isotope": "25Mg", "quadrupole_coupling_size_MHz": 2.25, "highest_NQR_line_MHz": 0.599}, "Cu": {"Vzz_1e21_V_per_m2": -2.41, "asymmetry": 0.64, "Vzz_axis": "along b", "isotope": "63Cu", "quadrupole_coupling_size_MHz": 12.8, "highest_NQR_line_MHz": 6.84}}}, "structure": {"cell": {"a": 8.784, "b": 4.236, "c": 9.01, "beta": 111.4}, "sites": [["Ca", "2e", 0.0485, 0.25, 0.2266], ["Ca", "2e", 0.3153, 0.25, 0.9133], ["Ca", "2e", 0.6789, 0.25, 0.4226], ["Mg", "2e", 0.6503, 0.25, 0.792], ["Cu", "2e", 0.0506, 0.25, 0.5686]], "relaxed_in": "r²SCAN", "starting_structure": "a calculated one from the Alexandria database"}, "ground_state": {"method": "r²SCAN", "program": "dft", "energy_above_hull_meV_per_atom": 63, "magnetic_order": "none"}, "notes_on_the_results": {"notes": ["By Löwdin's projections, Cu's d orbitals hold 9.78 electrons, and dxy + dx²−y² − (dxz + dyz)/2 − dz² is 0.00, with z along the axis of Vzz. These counts move charge from anions to cations, so they compare only between sites with like neighbours, and to about 0.03 electron. A positive imbalance makes Vzz more positive, but uneven p orbitals, which aren't counted, often outweigh it.", "At Ca1, Ca2, Ca3 and Mg, a coarser mesh of k-points may change the gradient by up to a quarter, or by 0.04 × 10²¹ V/m² where it is small.", "Where the asymmetry is near 1, Vzz's sign and axis say little."]}, "run_times": {"this_property": ["r²SCAN single point with electric field gradients, 2 runs (10 atoms): 20 s (630 k-points) and 39 s (1,260 k-points) on 16 vCPUs (AMD EPYC).", "r²SCAN single point (10 atoms, 300 k-points): 16 s on 16 vCPUs (AMD EPYC).", "Together these used 20 vCPU-minutes."]}}